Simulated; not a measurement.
{"formula": "AlH3", "space_group": "R-3c", "property": "relaxed structure and ground state", "method": {"name": "PBE+D3", "program": "dft", "in_general": "The crystal is relaxed with density functional theory in a plane-wave PAW code, using PBE+D3, with spin. That is PBE, a GGA functional, with the D3(BJ) correction for dispersion forces. DFT starts from a learned potential's guess (PET-MAD or PET-OMat) where that lies near the starting structure, and from the starting structure too where the guess goes far. A few collinear magnetic orders are tried wherever a moment survives, and the relaxation keeps the starting symmetry unless such an order lowers it. All this is at 0 K, for perfectly ordered crystals, without zero-point energy, spin–orbit coupling or a Hubbard U."}, "structure": {"cell": {"a": 4.34, "c": 11.736}, "sites": [["Al", "6b", 0, 0, 0], ["H", "18e", 0.3526, 0, 0.25]], "relaxed_in": "PBE+D3", "starting_structure": "a calculated one from the Materials Project", "before_relaxation": {"space_group": "R-3c", "cell": {"a": 4.407, "c": 11.711}, "sites": [["Al", "6b", 0, 0, 0], ["H", "18e", 0.3674, 0, 0.25]]}}, "values": {"volume_Å3_per_atom": 7.98, "density_g_per_cm3": 1.56, "formation_energy_eV_per_atom": -0.028, "band_gap_eV": 2.6, "least_direct_gap_eV": 2.72, "magnetic_order": "none"}, "notes_on_the_results": {"notes": ["Relaxed AlH₃: space group R-3c, 8 atoms in the primitive cell, 7.98 Å³ per atom, 1.56 g/cm³", "Neighbours: Al has 6 H at 1.71 Å [AlH₆ octahedron]. H has 2 Al at 1.71 Å (136° apart). The shortest Al–Al distance is 3.18 Å.", "Formation energy: −0.028 eV per atom, from fcc Al (space group Fm-3m) and H₂ molecules.", "Magnetism: no moments survive from a start with parallel spins.", "Band gap (PBE+D3): 2.60 eV, indirect, from a point near k = (0.17, 0.18, 0.85) to Γ. The least direct gap is 2.72 eV, at Γ. Here k is in the reciprocal axes of the conventional cell."]}, "run_times": {"this_calculation": ["PBE+D3 single point, 2 runs (8 atoms): 3 s (5×5×5 k-mesh, spin-polarised) and 3 s (9×9×9 k-mesh) on 4 vCPUs (AMD EPYC).", "PBE+D3 relaxation (8 atoms, 5×5×5 k-mesh, 7 steps): 3 s on 4 vCPUs (AMD EPYC).", "PBE+D3 single point with band energies, 4 runs (8 atoms, 162 k-points): from 2 s (bands at 15 k-points) to 4 s (bands at 95 k-points) on 4 vCPUs (AMD EPYC), summing to 11 s.", "s-dftd3, D3 dispersion energies at several volumes (8 atoms): 1 s on 4 vCPUs (AMD EPYC).", "Together these used 84 vCPU-seconds."]}}